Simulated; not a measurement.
{"material": "rock-salt MgO, as a (001) film at +1% biaxial strain", "wanted": "its permittivity, soft modes and gap, as a capacitor's dielectric", "series": ["rock-salt MgO, as a (001) film under biaxial strain: the strain changes", "rock-salt MgO, as a (hkl) film at +1% biaxial strain: the film's plane changes"], "method": "Plane-wave PAW DFT in VASP 6.6.1 (a patched build, r10), at 0 K and without spin, in a neutral periodic cell, Mg₈O₈. It has a cutoff of 600 eV, mostly the GW potentials, a correction for Pulay stress, and 32 k-points, moved a quarter of a step off Γ. The learned potential PET-MAD searched for distortions from 33 shaken starts, and PBEsol relaxed its lowest minimum. Each functional relaxed the atoms and the lattice itself, and went on downhill wherever a vibration at Γ was unstable, alone or with a strain, whose stiffness was taken from the learned potential. So only distortions with this cell's period were tried. The film is a bulk cell with no surfaces, which can stretch and shear out of its plane. Its strain is counted from the stress-free cell's lattice in the same functional, made cubic at its own volume, and is positive in tension. Force constants are by central differences: along all 45 directions in PBEsol, and along the soft and polar ones (3 in r²SCAN+rVV10 and 3 in the LDA) in the others, with PBEsol's between the rest. Optical permittivities and Born charges are by perturbation theory, which VASP doesn't have for meta-GGAs. So each permittivity that is labelled r²SCAN+rVV10 has that functional's structure and forces, but PBEsol's optical part and Born charges on that structure. For fields of 1 MV/cm, the atoms are relaxed at fixed strain under the field's forces on their zero-field Born charges, with the symmetry that the field leaves. Gaps are on a finer mesh through Γ. A hybrid's is for the r²SCAN+rVV10 structure, as PBEsol's gap there plus the hybrid's change from it on a coarse mesh. The dielectric-dependent hybrid is PBE0 with its share of exact exchange set to 1 over PBEsol's mean optical permittivity there.", "definitions": "Permittivities are relative and at fixed strain, for one domain with classical ions at 0 K, and have no part from moving walls, hopping defects or carriers. a, b and c are the conventional axes of the ideal rock-salt structure, as this cell deforms them. Where it shears them, values along a, b and c are along the three perpendicular directions that lie nearest to them. A mean is a third of the trace. A numerical range is for every force constant being 0.1 eV/Å² stiffer or softer, and a permittivity is given as over a value where a direction that carries a dipole is too flat to resolve. The permittivity between two fields is the change in electric displacement over the change in field, each applied to the relaxed cell. An axis's soft mode is the lowest transverse vibration that gives at least a tenth of the ions' permittivity along it, or else the one that gives most. Where several give about a tenth, a slight change in the forces can change which that is. Even with no strain, a film's plane can split equal vibrations, and so their share. A negative frequency is an imaginary one. A polar distortion is one that allows a polarisation which the ions on their ideal sites wouldn't, and may be only a dopant's off-centring. Shifts are from the nearest ideal sites, less the anions' mean shift. Their polarisation has no part from the electrons, and includes that of the atoms that move around a dopant or vacancy, which isn't ferroelectricity. Space groups hold within 0.012 Å, and coordinations are Hoppe's effective ones. A cell's framework is the bonds of the cations on Mg's sites, up to 1.3 times each one's mean length. The cell counts as its phase while it keeps most of the ideal framework's bonds, gains few others, and keeps roughly its shape, so it may be tilted, distorted, or rebuilt around a dopant.", "known_errors": ["Against measurements, where the first method is judged by marks that were set beforehand. In these checks alone, a cell with any polar distortion counts as having a 1/ε of 0, since none of the measured crystals is ferroelectric.", "1/ε of rock-salt oxides at room temperature, in r²SCAN+rVV10, PBEsol and the LDA: 4 values are off by a mean 20%, 32% and 29%, or with signs −18%, −32% and −27% (mark 20%). That passes.", "1/ε between undoped oxides or their axes, in r²SCAN+rVV10, PBEsol and the LDA: 20 changes are off by 23%, 24% and 26% of their mean size (mark 50%); the sign is right in 20, 20 and 20 of 20 (mark 80%). That passes. Scored again afterwards, with each polar cell's own permittivity: 20 changes are off by 24%, 26% and 26% of their mean size; the sign is right in 20, 19 and 20 of 20.", "Anatase's soft mode under strain, with no measurement on strained rutile, in r²SCAN+rVV10, PBEsol and the LDA: 3 changes are off by 113%, 121% and 62% of their mean size (mark 50%); the sign is right in 3, 3 and 3 of 3 (mark 100%). That misses.", "The permittivity in a field has no check against measurements for such oxides.", "Undoped oxides' soft modes at room temperature, in r²SCAN+rVV10, PBEsol and the LDA: 11 values are off by a mean 17%, 27% and 15%, or with signs −14%, −27% and −9% (mark 15%). That misses.", "Lattice constants from rutile to RuO₂, IrO₂ and SnO₂, in r²SCAN+rVV10, PBEsol and the LDA: 6 changes are off by 10%, 17% and 16% of their mean size (mark 20%); the sign is right in 6, 6 and 6 of 6 (mark 100%). That passes.", "Undoped oxides' lattice constants at room temperature, in r²SCAN+rVV10, PBEsol and the LDA: 12 values are off by a mean 0.2%, 0.3% and 1.2%, or with signs −0.2%, −0.3% and −1.2% (mark 0.5%). That passes.", "Undoped oxides' optical permittivity, which for the first method is PBEsol's on its structure, in r²SCAN+rVV10, PBEsol and the LDA: 7 values are off by a mean 15%, 16% and 15%, or with signs 15%, 16% and 15% (mark 10%). That misses.", "Undoped oxides' gaps, mostly optical ones, in HSE06, the dielectric-dependent hybrid, r²SCAN+rVV10, PBEsol and the LDA: 18 values are off by a mean 8%, 6%, 29%, 42% and 40%, or with signs −2.6%, 3.0%, −29%, −42% and −40% (mark 10%); 11 changes are off by 38%, 20%, 38%, 48% and 43% of their mean size (mark 50%); the sign is right in 10, 11, 10, 9 and 10 of 11 (mark 80%). That passes.", "Measured films of about Mg₁₃Be₃O₁₆ have a permittivity of 18 (Lee and others), nearly twice MgO's, which this method misses: r²SCAN+rVV10 gives about 9.6, against MgO's 9.5.", "A finer k-mesh moved a soft mode's force constant by up to 0.1 eV/Å² in rutile, anatase and SrTiO₃, which is about 3% of a permittivity of 100, and 30% of one of 1,000. Equivalent axes can differ by as much. Four cases were repeated whole on finer meshes, which moved their gaps by under 1%.", "In the first 63 repeats in Quantum ESPRESSO, with other potentials, PBEsol's 1/ε differed by a median 3%. Soft crystals differed more: KTaO₃'s permittivity was about 330 here and 2,500 there, and BaO's 109 and 75.", "The learned potential slightly favours polar forms. Of the first 135 cells that were searched again from another seed, two ended lower, by 1 and 4 meV per formula unit. "], "static_permittivity_normal_to_the_film": {"r²SCAN+rVV10": 8.68, "PBEsol": 9.23, "LDA": 8.65}, "static_permittivity_along_a_b_c": {"r²SCAN+rVV10": [10.5, 10.5, 8.68], "PBEsol": [11.4, 11.4, 9.23], "LDA": [10.5, 10.5, 8.65]}, "mean_static_permittivity": {"r²SCAN+rVV10": 9.93, "PBEsol": 10.7, "LDA": 9.91}, "optical_permittivity_along_a_b_c": {"PBEsol on the r²SCAN+rVV10 structure": [3.18, 3.18, 3.14], "PBEsol": [3.21, 3.21, 3.17], "LDA": [3.13, 3.13, 3.1]}, "normal to the film": {"static_permittivity's_numerical_range": {"r²SCAN+rVV10": [8.64, 8.72], "PBEsol": [9.18, 9.28], "LDA": [8.61, 8.69]}, "permittivity_between_fields_of_±1_MV_per_cm": {"r²SCAN+rVV10": 8.69, "PBEsol": 9.23, "LDA": 8.63}, "polarisation_gained_in_each_field_uC_per_cm2": {"r²SCAN+rVV10": [0.68, 0.68], "PBEsol": [0.73, 0.73], "LDA": [0.68, 0.68]}, "energy_stored_in_each_field_J_per_cm3": {"r²SCAN+rVV10": [0.34, 0.34], "PBEsol": [0.36, 0.36], "LDA": [0.34, 0.34]}}, "soft_mode_along_a_b_c_per_cm": {"r²SCAN+rVV10": [381, 381, 436], "PBEsol": [360, 360, 414], "LDA": [381, 381, 437]}, "its_share_of_the_ions'_permittivity": {"r²SCAN+rVV10": [1.0, 1.0, 1.0], "PBEsol": [1.0, 1.0, 1.0], "LDA": [1.0, 1.0, 1.0]}, "the_cell's_lowest_and_highest_optical_vibration_per_cm": {"PBEsol": [257, 552]}, "gap_eV": {"r²SCAN+rVV10": 5.59, "PBEsol": 4.5, "LDA": 4.89, "HSE06": 6.49, "dielectric-dependent hybrid": 7.91}, "dielectric-dependent_hybrid's_share_of_exact_exchange": 0.315, "space_group": {"r²SCAN+rVV10": "I4/mmm", "PBEsol": "I4/mmm", "LDA": "I4/mmm"}, "a_b_c_A": {"r²SCAN+rVV10": [4.229, 4.229, 4.163], "PBEsol": [4.253, 4.253, 4.186], "LDA": [4.203, 4.203, 4.138]}, "angles_deg": {"r²SCAN+rVV10": [90.0, 90.0, 90.0], "PBEsol": [90.0, 90.0, 90.0], "LDA": [90.0, 90.0, 90.0]}, "volume_per_formula_unit_A3": {"r²SCAN+rVV10": 18.61, "PBEsol": 18.92, "LDA": 18.28}, "mean_polar_shift_of_Mg_along_a_b_c_A": {"r²SCAN+rVV10": [0.0, 0.0, 0.0], "PBEsol": [0.0, 0.0, 0.0], "LDA": [0.0, 0.0, 0.0]}, "as_a_film": {"normal_along_a_b_c": [0.0, 0.0, 1.0], "mean_stress_in_the_plane_GPa": {"r²SCAN+rVV10": 3.5, "PBEsol": 3.1, "LDA": 3.5}, "energy_over_the_stress-free_cell_meV_per_formula_unit": {"r²SCAN+rVV10": 4.0, "PBEsol": 3.7, "LDA": 4.0}}, "what_explains_them_in_r²SCAN+rVV10": {"by_element": {"Mg": {"mean_bond_A": 2.103, "shortest_bond_A": 2.082, "coordination": 6.0, "largest_shift_A": 0.0, "mean_PBEsol_born_charge_along_a_b_c_e": [1.97, 1.97, 1.96]}, "O": {"largest_shift_A": 0.0, "mean_PBEsol_born_charge_along_a_b_c_e": [-1.97, -1.97, -1.96]}}, "framework's_bonds": {"ideal": 48, "lost": 0, "new": 0}, "valence_edge": {"over_the_mean_potential_at_the_oxygen_cores_eV": 121.33, "elements'_shares": {"O": 0.98}}, "conduction_edge": {"over_the_mean_potential_at_the_oxygen_cores_eV": 126.91, "elements'_shares": {"O": 0.51, "Mg": 0.49}}}, "changes": {"from": "rock-salt MgO, as a (001) film at 0% biaxial strain", "1000 over the static permittivity normal to the film": {"r²SCAN+rVV10": 9.3, "PBEsol": 9.3, "LDA": 9.4, "methods_agree_on_the_sign": "yes"}, "1000 over the mean static permittivity": {"r²SCAN+rVV10": -5.1, "PBEsol": -5.2, "LDA": -5.3, "methods_agree_on_the_sign": "yes"}, "the permittivity between fields of ±1 MV/cm normal to the film": {"r²SCAN+rVV10": -0.72, "PBEsol": -0.87, "LDA": -0.8, "methods_agree_on_the_sign": "yes"}, "the gap, in eV": {"r²SCAN+rVV10": -0.16, "PBEsol": -0.15, "LDA": -0.16, "HSE06": -0.17, "dielectric-dependent hybrid": -0.2, "methods_agree_on_the_sign": "yes"}}, "second_code": {"method": "PBEsol in Quantum ESPRESSO 7.5, with PseudoDojo's norm-conserving potentials at 100 Ry, on VASP's PBEsol structure and k-points. It has its own optical permittivity, Born charges and forces, with the ions free only along VASP's responses to fields. A negative inverse means that this structure is unstable there.", "1000_over_each_principal_static_permittivity": {"VASP": [88.0, 88.0, 108.3], "Quantum ESPRESSO": [86.7, 86.7, 106.1]}, "mean_optical_permittivity": {"VASP": 3.19, "Quantum ESPRESSO": 3.25}, "its_pressure_less_VASP's_GPa": 0.4}, "r²SCAN+rVV10_structure": {"cell_A": [[4.229, 0.0, 4.163], [0.0, 4.229, 4.163], [0.0, -4.229, 4.163]], "fractional_positions": {"Mg": "0.0000 0.0000 0.5000; 0.0000 0.0000 0.0000; 0.0000 0.5000 0.0000; 0.5000 0.0000 0.0000; 0.5000 0.0000 0.5000; 0.0000 0.5000 0.5000; 0.5000 0.5000 0.0000; 0.5000 0.5000 0.5000", "O": "0.0000 0.2500 0.2500; 0.5000 0.2500 0.7500; 0.0000 0.2500 0.7500; 0.5000 0.7500 0.2500; 0.0000 0.7500 0.7500; 0.5000 0.2500 0.2500; 0.0000 0.7500 0.2500; 0.5000 0.7500 0.7500"}}, "run_times": ["a search with the learned potential PET-MAD, 2 runs (16 atoms): 26 to 36 s each on 16 vCPUs (AMD EPYC).", "PBEsol permittivity and Born charges by perturbation theory in Quantum ESPRESSO (16 atoms): 572 s on 16 vCPUs (AMD EPYC).", "PBEsol forces on displaced atoms in Quantum ESPRESSO, 3 runs (16 atoms): 137 to 144 s each on 16 vCPUs (AMD EPYC)."]}